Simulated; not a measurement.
{"formula": "PbSe", "space_group": "Fm-3m", "property": "a dopant's or impurity's charge states, levels and formation energy", "of": {"defect": "Pt on Pb's site"}, "series": ["Guests on Pb's site in PbSe (Fm-3m)", "Pt on Pb's site in different crystals"], "results": {"r²SCAN+rVV10": {"method": {"name": "r²SCAN+rVV10 supercell at one k-point, searched from several starting structures in PBEsol, corrected for its size, and set against HSE06's band edges, with the energies of the states that are stable or nearly so from a larger supercell of 128 atoms at four k-points", "program": "VASP 6.6.1 for the supercells and the alignment of the band edges, and our DFT code for the host's permittivities, gap in HSE06 and competing phases, with our own scripts for the search, the relaxations and the size correction", "known_error": "As it's run here, against 33 measured levels of 4d and 5d metals on a site (21 in Si or Ge), this method was 0.18 eV off on average, or 14% of the gap (35% at worst), and mostly too high, where guessing mid-gap is 26% off. Any that it didn't find in the gap (5) count as at its edge. That passed our mark. For impurities of all sorts it missed our pass mark in Ge, since it lacked over a fifth of the levels and it often mistook the change from one guest to another: 29 levels were 24% of the gap off on average, and mostly too high. The tests of the method as it's run here weren't blind: the calculation, and our rules for which values count, were refined after results on those cases had been seen, though nothing was fitted to them. Formation energies were checked only for 8 interstitial 3d metals in Si, and were 0.43 eV (16%) from measured ones on average, and mostly too low.", "formation_energies": "They are VASP's, all raised by 0.01 eV, which is our DFT code's difference from it on single points at a charge of 0, each with its own elements. That is because VASP's PAW files here are lighter."}, "values": {"host_band_gap_in_HSE06_eV": 0.72, "stable_charges": [2, 0], "further_charges_may_be_stable": true, "transition_levels": [{"charges": "+2/0", "above_valence_band_eV": 0.2, "below_conduction_band_eV": 0.52}], "formation_energy_with_fermi_level_at_valence_band_top_eV": {"+2": 1.39, "+1": 1.64, "0": 1.78}, "formation_energy_with_fermi_level_in_mid_gap_eV": 1.78, "growth_for_these_energies": {"favours_the_defect": "most", "chemical_potentials_from_elements_at_0_K_eV": {"Pt": -0.2, "Pb": -0.77}, "in_equilibrium_with": ["solid Pt₅Se₄ from the Materials Project", "solid PtSe₂ from the Materials Project"]}}, "bader_charges": {"method": "Bader's partition of r²SCAN+rVV10's density in our DFT code, on VASP's structures and spins, in units of e. They are usually much smaller than formal charges.", "by_the_cell's_charge": {"+2": {"guest": 0.29, "atom_that_it_replaces": 0.96, "nearest_neighbours": [{"element": "Se", "count": 6, "mean_charge": -0.68, "in_the_perfect_crystal": -0.96}]}, "0": {"guest": 0.1, "atom_that_it_replaces": 0.96, "nearest_neighbours": [{"element": "Se", "count": 4, "mean_charge": -0.74, "in_the_perfect_crystal": -0.96}]}}}, "second_code": {"method": "Our DFT code repeated the stable states in r²SCAN+rVV10 as single points on VASP's structures and spins, with its own PAW files and its own energies of the elements. It then searched each for a lower electronic state, with the spin free and the atoms held. The structures, the band edges, any change in a larger supercell and any hydrogen-like estimate are taken from the first calculation, so those aren't checked.", "levels_above_valence_band": {"(+2/0)": {"VASP_eV": 0.2, "dft_eV": 0.19, "difference_as_percent_of_the_gap": -1.4}}, "formation_energy_from_the_elements_in_mid_gap": {"VASP_eV": 2.34, "dft_eV": 2.35, "difference_as_percent": 0.3}, "search_by_charge": {"+2": "It found no state more than 0.05 eV lower.", "0": "It found no state more than 0.05 eV lower."}}, "g0w0": {"method": "Our DFT code ran G₀W₀ from r²SCAN, without spin–orbit coupling, on the host's own cell, with a k-mesh of 4×4×4, and on the defect's closed shells, with the supercell's 54 sites and one k-point. A closed shell's quasiparticle gives the level with the atoms held, and our own code corrects that for the cell's size, taking its charge as a point. VASP's energy of the relaxation that follows is added where an electron leaves, and subtracted where one arrives. A level that takes several electrons at once is the mean of its steps. These levels weren't converged in the cell's size or checked against measurements, and a d or f level can depend strongly on the functional from which G₀W₀ starts.", "host's_gap_eV": 0.86, "levels": {"(+2/0)": {"r²SCAN+rVV10's_level_as_percent_of_HSE06's_gap": 27, "G₀W₀'s_level_above_its_valence_band_eV": 0.24, "as_percent_of_its_gap": 27, "steps": [{"from_charge": 2, "to_charge": 1, "G₀W₀'s_level_with_the_atoms_held_eV": 0.59, "r²SCAN+rVV10's_relaxation_energy_eV": 0.27, "change_in_a_larger_supercell_eV": 0.03}, {"from_charge": 0, "to_charge": 1, "G₀W₀'s_level_with_the_atoms_held_eV": -0.17, "r²SCAN+rVV10's_relaxation_energy_eV": 0.25, "change_in_a_larger_supercell_eV": 0.04}]}}}}, "HSE06": {"method": {"name": "HSE06 supercell at one k-point, with the atoms relaxed from where r²SCAN+rVV10 left them after a search in PBEsol, and corrected for its size, with r²SCAN+rVV10's changes of energy in a larger supercell of 128 atoms at four k-points", "program": "Our DFT code, after the semilocal runs in VASP 6.6.1, with our own scripts for the search, the relaxations and the size correction", "known_error": "As it's run here, against 33 measured levels of 4d and 5d metals on a site (21 in Si or Ge), this method was 0.12 eV off on average, or 10% of the gap (32% at worst), and mostly too high, where guessing mid-gap is 26% off. Any that it didn't find in the gap (6) count as at its edge. That passed our mark. For impurities of all sorts it missed our pass mark in Ge, since it lacked over a fifth of the levels and it often mistook the change from one guest to another: 30 levels were 24% of the gap off on average, and mostly too high. The tests of the method as it's run here weren't blind: the calculation, and our rules for which values count, were refined after results on those cases had been seen, though nothing was fitted to them."}, "values": {"host_band_gap_eV": 0.72, "stable_charges": [2, 0], "further_charges_may_be_stable": true, "transition_levels": [{"charges": "+2/0", "above_valence_band_eV": 0.14, "below_conduction_band_eV": 0.58}]}}, "DD-RSH-CAM": {"method": {"name": "DD-RSH-CAM supercell at one k-point, with the atoms relaxed from where r²SCAN+rVV10 left them after a search in PBEsol, and corrected for its size, with r²SCAN+rVV10's changes of energy in a larger supercell of 128 atoms at four k-points", "program": "Our DFT code, after the semilocal runs in VASP 6.6.1, with our own scripts for the search, the relaxations and the size correction", "known_error": "As it's run here, against 31 measured levels of 4d and 5d metals on a site (21 in Si or Ge), this method was 0.17 eV off on average, or 13% of the gap (32% at worst), and mostly too high, where guessing mid-gap is 25% off. Any that it didn't find in the gap (6) count as at its edge. That passed our mark. It gave no value for 2 more. For impurities of all sorts it missed our pass mark in Ge, since it lacked over a fifth of the levels and it often mistook the change from one guest to another: 30 levels were 23% of the gap off on average, and mostly too high. The tests of the method as it's run here weren't blind: the calculation, and our rules for which values count, were refined after results on those cases had been seen, though nothing was fitted to them."}, "values": {"host_band_gap_eV": 0.54, "stable_charges": [0], "further_charges_may_be_stable": true, "transition_levels": []}}}, "formation_energy_from_the_elements_in_mid_gap": {"about": "The guest comes from its element at 0 K, and any atom that it replaces returns to its own, so no compound limits their chemical potentials. The Fermi level is in the middle of HSE06's gap, and each method has its own lowest charge there. The elements have r²SCAN's structures and magnetic orders in each method, but for weak moments and moves worth under 0.05 eV, and any change that r²SCAN found in a larger supercell is added in each. Unless it's noted otherwise, the r²SCAN and rev-vdW-DF2 values are VASP's, shifted by our DFT code's difference from it on single points in r²SCAN. The HSE06 value comes from the same code and supercells as its levels, with no dispersion forces. The rev-vdW-DF2 value comes from single points in VASP on r²SCAN's structures and spins, at each charge within 0.5 eV of the lowest in r²SCAN. HSE06's and rev-vdW-DF2's formation energies haven't been checked against measurements. HSE06's value rests on elemental Pt, and a hybrid is poorly suited to a metal with partly filled d bands.", "r²SCAN+rVV10": {"program": "VASP, shifted towards our DFT code", "charge": 0, "energy_eV": 2.35}, "HSE06": {"program": "our DFT code", "charge": 0, "energy_eV": 1.73, "by_charge_with_fermi_level_at_valence_band_top_eV": {"+2": 1.46, "0": 1.73}}, "rev-vdW-DF2": {"program": "VASP, shifted towards our DFT code", "charge": 0, "energy_eV": 2.15}, "agreement": {"on_the_sign": "they agree", "spread_eV": 0.62}}, "explaining_quantities": {"about": "These are for the first supercell, and the charges that came out stable, except those whose energy is only an estimate. Each functional relaxes from the last one's structure, and stops once it's predicted to gain under 8 meV more (16 in r²SCAN, after its first step), so distances may be a few hundredths of an Å off its own minimum, or still the last one's. One k-point can split bonds that should be equal, by as much as 6% for a soft centre in a narrow gap, and so a splitting of that size doesn't show a real distortion. A guest's move off its site may be false too. Orbitals are Kohn–Sham ones at the supercell's one k-point, which misses the band edges, and count from that functional's own valence-band top with no correction for the cell's charge, so they aren't transition levels. The nearest atoms needn't all be bonded.", "host_band_edges_on_r²SCAN+rVV10's_structure_with_the_mean_potentials_aligned": {"r²SCAN+rVV10": {"valence_band_top_eV": 0.0, "conduction_band_bottom_eV": 0.57}, "HSE06": {"conduction_band_bottom_eV": 0.6}}, "host_static_permittivity_in_r²SCAN_principal_values": [215.4, 215.4, 215.4], "r²SCAN+rVV10": {"moments_and_shares": "within VASP's atomic spheres", "nearest_atoms_of_the_replaced_atom_Å": {"Se": [3.07, 3.07, 3.07, 3.07, 3.07, 3.07]}, "by_charge": {"+2": {"nearest_atoms_Å": {"Se": [2.56, 2.6, 2.6, 2.6, 2.61, 2.61]}, "guest_off_its_site_Å": 0.05, "largest_move_of_a_host_atom_Å": 0.54, "the_cell's_moment_μB": 0, "highest_filled_orbital": {"percent_on_the_guest": 4}, "lowest_empty_orbital": {"eV": 0.29, "percent_on_the_guest": 34}}, "0": {"nearest_atoms_Å": {"Se": [2.54, 2.54, 2.54, 2.54, 3.25, 3.26]}, "guest_off_its_site_Å": 0.01, "largest_move_of_a_host_atom_Å": 0.54, "the_cell's_moment_μB": 0, "highest_filled_orbital": {"eV": -0.15, "percent_on_the_guest": 43}, "lowest_empty_orbital": {"eV": 0.78, "percent_on_the_guest": 37}}}}, "HSE06": {"moments_and_shares": "Hirshfeld's and Voronoi's, in our DFT code", "nearest_atoms_of_the_replaced_atom_Å": {"Se": [3.07, 3.07, 3.07, 3.07, 3.07, 3.07]}, "by_charge": {"+2": {"nearest_atoms_Å": {"Se": [2.52, 2.56, 2.56, 2.56, 2.57, 2.57]}, "guest_off_its_site_Å": 0.05, "largest_move_of_a_host_atom_Å": 0.58, "the_cell's_moment_μB": 0, "highest_filled_orbital": {"eV": -0.4, "percent_on_the_guest": 2}, "lowest_empty_orbital": {"eV": 0.63, "percent_on_the_guest": 17}}, "0": {"nearest_atoms_Å": {"Se": [2.5, 2.51, 2.51, 2.51, 3.26, 3.27]}, "guest_off_its_site_Å": 0.0, "largest_move_of_a_host_atom_Å": 0.57, "the_cell's_moment_μB": 0, "highest_filled_orbital": {"eV": -0.28, "percent_on_the_guest": 4}, "lowest_empty_orbital": {"eV": 1.14, "percent_on_the_guest": 3}}}}, "DD-RSH-CAM": {"moments_and_shares": "Hirshfeld's and Voronoi's, in our DFT code", "nearest_atoms_of_the_replaced_atom_Å": {"Se": [3.07, 3.07, 3.07, 3.07, 3.07, 3.07]}, "by_charge": {"0": {"nearest_atoms_Å": {"Se": [2.51, 2.51, 2.51, 2.51, 3.26, 3.26]}, "guest_off_its_site_Å": 0.0, "largest_move_of_a_host_atom_Å": 0.56, "the_cell's_moment_μB": 0, "highest_filled_orbital": {"percent_on_the_guest": 2}, "lowest_empty_orbital": {"eV": 0.96, "percent_on_the_guest": 6}}}}}, "structure": {"host": {"relaxed_in": "r²SCAN+rVV10", "relaxed_by": "our DFT code", "cell": {"a": 6.141}, "sites": [["Pb", "4a", 0, 0, 0], ["Se", "4b", 0.5, 0.5, 0.5]], "starting_structure": "a measured one from the Crystallography Open Database"}, "defect_in_r²SCAN+rVV10": {"supercell_vectors_Å": [[9.211, 0.0, -9.211], [0.0, 9.211, -9.211], [9.211, 9.211, 0.0]], "the_16_nearest_atoms_from_the_guest_by_charge_Å": {"+2": [["Se", -0.01, 2.56, 0.01], ["Se", 2.6, 0.02, 0.03], ["Se", 0.02, 0.02, 2.6], ["Se", -0.02, -2.6, 0.0], ["Se", -2.61, 0.0, -0.03], ["Se", -0.06, 0.0, -2.61], ["Pb", 0.03, -3.03, -3.01], ["Pb", -3.02, -3.04, 0.04], ["Pb", 0.03, 3.1, -2.98], ["Pb", -2.99, 3.1, 0.04], ["Pb", -3.07, 0.02, -3.05], ["Pb", 3.1, 0.03, -3.04], ["Pb", 3.12, -3.02, 0.06], ["Pb", 0.05, -3.02, 3.13], ["Pb", -3.05, 0.03, 3.12], ["Pb", 3.09, 3.11, 0.07]], "0": [["Se", 0.02, 0.0, 2.54], ["Se", -2.54, -0.01, -0.01], ["Se", 2.54, 0.0, 0.01], ["Se", -0.01, -0.01, -2.54], ["Se", 0.0, 3.25, 0.01], ["Se", 0.0, -3.26, 0.0], ["Pb", -3.01, 0.0, -3.01], ["Pb", -2.98, 3.06, 0.01], ["Pb", 0.01, 3.07, -2.98], ["Pb", 3.03, 0.0, 3.03], ["Pb", -3.0, -3.07, 0.01], ["Pb", 0.0, -3.07, -3.0], ["Pb", 3.01, 3.06, 0.01], ["Pb", 0.01, -3.06, 3.01], ["Pb", 0.01, 3.06, 3.01], ["Pb", 3.01, -3.07, 0.01]]}}}, "notes": {"on all the methods": ["Charges from +4 to 0 were calculated, in a supercell of 54 atoms whose images lie 13.0 Å apart. There, at one mean-value k-point, away from Γ, VASP relaxed 50 defect structures with PBEsol, and then, with r²SCAN+rVV10, the best at each charge that the defect held. A relaxation stops, often at its first step in the second functional, once it is predicted to gain under 4 meV more in the first or 8 meV in the second (16 after its first step), and that gain is counted. One that runs out of steps may have up to 50 meV left. The size correction (after Kumagai and Oba) uses a static permittivity of over 200. Of the structures in PBEsol, 28 began from random distortions, at charges of +2, +1 and 0, and two of these came to no usable end. Where PBEsol left other forms near the best there, the lowest few were relaxed in r²SCAN+rVV10 too. Last, four in PBEsol began from the best structure of a nearby charge. That stage found no clearly lower state that is counted. Since the first supercell's size can decide between close structures, one more of them, at a charge of +1, was relaxed in r²SCAN+rVV10 in a larger one too. No clearly lower state came of that.", "Only the nearest neighbours are listed, so longer bonds may be left out.", "Every value leaves out spin–orbit coupling, which in r²SCAN+rVV10 narrows the host's gap by 0.54 eV (95%). It is strong in the 5d shell of Pt, so any level or spin that involves that shell is less sure.", "The host was relaxed with its symmetry kept. On a coarser k-mesh that both codes took, VASP's gap with the supercell's PAW files differs from our DFT code's in HSE06 by +0.020 eV (+2.7%), and in DD-RSH-CAM by +0.061 eV (+11.4%). The conduction-band bottom is set by our DFT code's gap, so depths below it from VASP's cells would change by as much against VASP's own.", "DD-RSH-CAM's share of exact exchange comes from the electronic permittivity in r²SCAN, and wasn't made self-consistent. Fitted to the screening in the random-phase approximation on r²SCAN's bands, its inverse range is 1.19 Å⁻¹.", "Spin–orbit coupling closes the host's gap in r²SCAN, or nearly does, and may invert its bands, so that gap's change may understate how far the edges move.", "The search can still miss a lower structure. In 91 settled defects of a random sample, twelve further random starting structures at each charge that they held lowered the least energy at some Fermi level by over 0.1 eV in 11, in r²SCAN's first supercell. The median of those falls was 0.4 eV (17% of the gap), and the largest 1.9 eV. Counting unstable charges too, 27 of 424 states fell by over 0.1 eV. This record's values include no such further random structures.", "To scale any error here, 0.1 eV is 14% of this crystal's gap in HSE06. The tests and other runs of ours that the methods' notes cite mostly used earlier builds of the programs."], "on r²SCAN+rVV10": ["Aligned by the mean electrostatic potential, HSE06's valence-band top lies 0.12 eV below r²SCAN+rVV10's, and its conduction-band bottom 0.03 eV above r²SCAN+rVV10's, whose gap is 0.57 eV with the supercell's settings. Unless it is said below, a deep level stays put while those edges move, so its depth changes by that edge's shift.", "With r²SCAN+rVV10, VASP also relaxed the states that are stable or nearly so in a larger supercell, of 128 atoms whose images lie 17.4 Å apart, and corrected them likewise. That changed their energies by −0.02 eV at +2, +0.01 eV at +1 and +0.06 eV at 0. In that cell they and the perfect crystal were last relaxed with four k-points in place of one, which by itself changed their energies by up to 0.04 eV. The results include those changes, while the structures and the relaxation that follows a capture are the first cell's. Any other charge takes the change of the nearest one that was repeated. Counting from the valence-band top, the first cell alone gave (+2/0) at 0.16 eV.", "The level (+2/0) takes more than one electron at once, but there the charge +1 lies 0.05 eV higher, so near that a negative U isn't shown.", "At a charge of +2, it has 6 Se at 2.56 to 2.61 Å, where Pb had 6 Se at 3.07 Å. At a charge of 0, it has 6 Se at 2.54 to 3.26 Å, where Pb had 6 Se at 3.07 Å.", "At a charge of +2 the defect can capture an electron from the conduction-band bottom, which frees 0.47 eV. The atoms then move, by 4.8 amu^½ Å in mass-weighted distance, and give 0.27 eV to phonons, so the emission peaks at 0.20 eV. Of that relaxation, 0.08 eV is the correction for the cell's size, mostly for the ions' polarisation beyond it. The motion and its forces are only those within the cell. By the forces that set off that motion, the phonons' mean energy is 10 meV, and so the Huang–Rhys factor is 27. That makes the band 0.12 eV wide at half its height in the cold, and 0.28 eV at 300 K. The two states' parabolas cross 0.04 eV up, which is the classical barrier to capture without light. Any error in HSE06's gap passes into these energies. This capture is at the level (+2/+1), 0.25 eV above the valence-band top and 0.47 eV below the conduction-band bottom. That isn't among the levels above, since the state at a charge of +1 misses being stable by 0.05 eV where it comes nearest. In that state, with one unpaired electron and 52% of the atoms' spin on one Pt, it has 6 Se at 2.60 to 2.78 Å, where Pb had 6 Se at 3.07 Å. Stiff modes rule the phonons' mean energy, so the Huang–Rhys factor is a lower bound. This isn't the light of a transition within Pt's own d or f shells, which wasn't calculated. By these energies so much of what the capture frees goes to phonons that it would hardly give light, so its peak and width are only for information. In our tests of an earlier version of this method in GaN, emission peaks were 0.15 to 0.9 eV too low, or 4 to 26% of its gap. This capture's relaxation rests on one k-point in the first supercell, and has no usable check on more. ", "Where Pt has a partly filled d or f shell, its levels are less sure, since r²SCAN misplaces such a shell. No run was made at a negative charge, since the search stops where PBEsol shows no level of the defect's own for more electrons, so such a state isn't ruled out. That near the valence-band top, and at so high a charge, (+2/0) may not lie in the gap at all, given the error of the correction for the cell's size. No sure result came of the search for a distortion that traps an electron at a charge of +2, so a lower state at a charge of +1 may have been missed.", "The chemical potentials rest on energies at 0 K in r²SCAN+rVV10, by our DFT code, of the elements, the host and any competing phases, each relaxed within its symmetry and searched for lower magnetic states in small cells. Those phases were picked from lists of known and predicted crystals by earlier calculations and learned potentials' estimates, so one may have been missed. Unmeasured cells that seem to be only the host with a little of the guest weren't counted."], "on HSE06": ["Our DFT code then relaxed the perfect cell and four of the defect's structures in HSE06, on the same lattice but without dispersion forces. The perfect cell's atoms hardly moved. The valence-band top is the perfect cell's highest level, moved by HSE06's step from its k-point to the true top, and the gap of 0.7 eV is HSE06's by our DFT code.", "At each structure's end our DFT code searched for a lower electronic state, with the net spin free. The atoms were held in that search, so it can miss a state that is lower only once they have moved. For the states that count it found none more than 0.03 eV lower.", "With r²SCAN+rVV10, VASP also relaxed the states that are stable or nearly so in a larger supercell, of 128 atoms whose images lie 17.4 Å apart, and corrected them likewise. That changed their energies by −0.02 eV at +2, +0.01 eV at +1 and +0.06 eV at 0. In that cell they and the perfect crystal were last relaxed with four k-points in place of one, which by itself changed their energies by up to 0.04 eV. HSE06 wasn't run in that cell, and its energies at those charges are given the same changes. Any other charge takes the change of the nearest one that was repeated.", "As the Fermi level rises through the gap, the defect's charge goes from +2 to 0. (+2/0) lies 0.14 eV above the valence-band top and 0.58 eV below the conduction-band bottom. It takes more than one electron at once (negative U), and there the charge +1 lies 0.11 eV higher. No negative state was found to be stable in the gap.", "Counting from the valence-band top, the study from r²SCAN+rVV10's energies, in the same gap, has (+2/0) at 0.20 eV.", "At a charge of +2, it has 6 Se at 2.52 to 2.57 Å, where Pb had 6 Se at 3.07 Å. At a charge of 0, it has 5 Se at 2.50 to 3.26 Å, where Pb had 6 Se at 3.07 Å (of which 1 Se is now 3.27 Å away).", "The defect's own relaxation in HSE06 gained 0.05 eV at +2, 0.05 eV at +1 and 0.03 eV at 0.", "The following capture's numbers are only for information, and aren't settled, since one of its two states isn't counted as stable. At a charge of +2 the defect can capture an electron from the conduction-band bottom, which frees 0.47 eV. The atoms then move, by 5.8 amu^½ Å in mass-weighted distance, and give 0.35 eV to phonons, so the emission peaks at 0.12 eV. Of that relaxation, 0.09 eV is the correction for the cell's size, mostly for the ions' polarisation beyond it. The motion and its forces are only those within the cell. By the forces that set off that motion, the phonons' mean energy is 12 meV, and so the Huang–Rhys factor is 30. That makes the band 0.15 eV wide at half its height in the cold, and 0.32 eV at 300 K. The two states' parabolas cross 0.01 eV up, which is the classical barrier to capture without light. Any error in HSE06's gap passes into these energies. This capture is at the level (+2/+1), 0.25 eV above the valence-band top and 0.47 eV below the conduction-band bottom. That isn't among the levels above, since the state at a charge of +1 misses being stable by 0.11 eV where it comes nearest. In that state, with one unpaired electron and 39% of the atoms' spin on one Pt, it has 6 Se at 2.54 to 2.82 Å, where Pb had 6 Se at 3.07 Å.", "Where Pt has a partly filled d or f shell, its levels are less sure, since its starting structures and spins come from semilocal functionals, and a hybrid too can misplace such a shell. No run was made at a negative charge, since the search stops where PBEsol shows no level of the defect's own for more electrons, so such a state isn't ruled out. That near the valence-band top, and at so high a charge, (+2/0) may not lie in the gap at all, given the error of the correction for the cell's size. No sure result came of the search for a distortion that traps an electron at a charge of +2, so a lower state at a charge of +1 may have been missed."], "on DD-RSH-CAM": ["Our DFT code then relaxed the perfect cell and four of the defect's structures in DD-RSH-CAM, on the same lattice but without dispersion forces. The perfect cell's atoms hardly moved. The valence-band top is the perfect cell's highest level, moved by DD-RSH-CAM's step from its k-point to the true top, and the gap of 0.5 eV is DD-RSH-CAM's by our DFT code. DD-RSH-CAM's share of exact exchange falls from 100% at short range to 6% at long range, which is the inverse of the crystal's electronic permittivity, and is half way between at 0.4 Å.", "At each structure's end our DFT code searched for a lower electronic state, with the net spin free. The atoms were held in that search, so it can miss a state that is lower only once they have moved. For the states that count it found none more than 0.03 eV lower.", "With r²SCAN+rVV10, VASP also relaxed the states that are stable or nearly so in a larger supercell, of 128 atoms whose images lie 17.4 Å apart, and corrected them likewise. That changed their energies by −0.02 eV at +2, +0.01 eV at +1 and +0.06 eV at 0. In that cell they and the perfect crystal were last relaxed with four k-points in place of one, which by itself changed their energies by up to 0.04 eV. DD-RSH-CAM wasn't run in that cell, and its energies at those charges are given the same changes. Any other charge takes the change of the nearest one that was repeated.", "The defect is neutral at every Fermi level, with no level found in the gap. No positive state was found to be stable in the gap (though the crossing (+2/0) lies only 0.04 eV inside the valence band). No negative state was found to be stable in the gap.", "Counting from the valence-band top, the study from r²SCAN+rVV10's energies, in HSE06's gap of 0.7 eV, has (+2/0) at 0.20 eV. That puts (+2/0) 0.52 eV below HSE06's conduction-band bottom.", "At a charge of 0, it has 6 Se at 2.51 to 3.26 Å, where Pb had 6 Se at 3.07 Å.", "At a charge of +2 it can rearrange, but the best such structure that was found misses being stable by 0.08 eV where it comes nearest: it has 6 Se at 2.52 to 2.57 Å, where Pb had 6 Se at 3.07 Å.", "The defect's own relaxation in DD-RSH-CAM gained 0.03 eV at +2, 0.04 eV at +1 and 0.02 eV at 0.", "Where Pt has a partly filled d or f shell, its levels are less sure, since its starting structures and spins come from semilocal functionals, and a hybrid too can misplace such a shell. No run was made at a negative charge, since the search stops where PBEsol shows no level of the defect's own for more electrons, so such a state isn't ruled out. No sure result came of the search for a distortion that traps an electron at a charge of +2, so a lower state at a charge of +1 may have been missed."]}, "run_times": ["HSE06 single point, with a search for lower states, in our DFT code, 2 runs (54 atoms): 607 to 1,177 s each on 8 vCPUs (AMD EPYC, Intel Xeon).", "HSE06 relaxation, with a search for lower states, in our DFT code, 5 runs (54 atoms): 148 to 1,753 s each on 8 vCPUs (AMD EPYC, Intel Xeon).", "HSE06 band edges of the host in our DFT code (2 atoms): 20 s on 16 vCPUs (Intel Xeon).", "DD-RSH-CAM single point, with a search for lower states, in our DFT code (54 atoms): 365 s on 8 vCPUs (AMD EPYC).", "DD-RSH-CAM relaxation, with a search for lower states, in our DFT code, 5 runs (54 atoms): 186 to 3,329 s each on 8 vCPUs (AMD EPYC, Intel Xeon).", "DD-RSH-CAM band edges of the host in our DFT code (2 atoms): 16 s on 16 vCPUs (Intel Xeon).", "HSE06 single point of a reference in our DFT code, 2 runs (1 atoms): 9 to 13 s each on 8 vCPUs (AMD EPYC, Intel Xeon).", "r²SCAN+rVV10 single point, with a search for lower states, in our DFT code, 3 runs (54 atoms): 116 to 221 s each on 8 vCPUs (AMD EPYC, Intel Xeon).", "r²SCAN+rVV10 single point of a reference in our DFT code, 2 runs (1 atoms): 3 to 4 s each on 8 vCPUs (AMD EPYC).", "G₀W₀ of the host in our DFT code (2 atoms): 32 s on 16 vCPUs (Intel Xeon).", "G₀W₀ of a doped supercell in our DFT code, 2 runs (54 atoms): 107 to 109 s each on 16 vCPUs (AMD EPYC)."]}